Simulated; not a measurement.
{"subject": "A step of wet etching: the Si–O bond of Si(NH₂)₃–OSiH₃, attacked in water by water, helped by H₃PO₄, with 3 further water molecules", "context": "The cluster is a free molecule that stands for one site of silicon oxynitride, with no lattice to hold it. The etchant is met in hot phosphoric acid. Clusters and etchants are crossed systematically, so this needn't be a workable etch, and one step's rate isn't a film's etch rate.", "cluster_smiles": "N[Si:1](N)(N)[O:2][SiH3]", "etchant_smiles": "[OH2:3].OP(O)(O)=O", "numbered_atoms": "1 is the centre, 2 leaves it, and 3 or an atom like it attacks. Protons on N, O, S and halogens are free to move, so the names are of the starting forms.", "total_charge": 0, "method": {"search": "A learned potential (OrbMol-v2), with a correction for the solvent that we fitted to DFT, searched at random for the complexes, intermediates and saddles, with protons passing directly or by way of the other molecules. It kept only paths on which the named etchant breaks the named bond, though a water may bind the centre too, and which leave the cluster's other bonds whole. So an attack by another of the molecules, on another bond or on a capping group may be faster. Most of that search ran on a quicker network that we taught to copy the potential, which then refined the lowest. All structures are closed shells, so no path by way of radicals, or of the solid's own electrons and holes, was searched.", "structures_and_vibrations": "B3LYP-D4 in PySCF, in a C-PCM continuum of water with SMD's radii (but at least 2 Å for metals), then converged the lowest candidates, followed each saddle downhill to both its ends by relaxations in short steps, and gave the vibrations, by differences of its forces. Its basis is def2-SVP on H to F, and def2-TZVP on heavier atoms without the main groups' f functions, with diffuse functions on N, chalcogens and halogens. Every structure, vibration and energy here is from DFT or beyond. ", "energies": "Final energies are single points by PySCF, in the def2-TZVPD basis with density fitting, in SMD's continuum of water at 25 °C, with SMD18's radii for Br and I and at least 2 Å for each metal. Elements past Kr have def2's scalar-relativistic core potentials, and there is no other relativity, no spin–orbit coupling and no counterpoise correction. The second continuum is C-PCM, with 1.2 times the van der Waals radii (1.32 Å for H, and at least 2.4 Å for metals) and no surface tensions. The values in a vacuum are on the same structures. There most ions with two or more negative charges don't bind their last electrons, which only the basis holds in. CCSD(T) is a composite estimate of its basis limit in a vacuum, with ωB97M-V's solvation energy added: Hartree–Fock in quadruple zeta, MP2's correlation extrapolated from triple and quadruple zeta (both by PySCF), and Psi4's DLPNO-CCSD(T) less its local MP2 in triple zeta, with its normal cut-offs, but for a tight one on pairs and looser ones on triples. The bases are jun-cc-pV(n+d)Z for H, B to F and Al to Cl, cc-pwCVnZ for the d block, and aug-cc-pwCVnZ less its highest diffuse shell for the heavier p block, with core potentials from Cu on. The d block's outer cores and the heavier p block's d shells are correlated, and other cores are frozen. On 14 small reactions of ours, the local approximation was 0.014 eV (0.6% of their mean size) from canonical CCSD(T) on average, and at most 0.04 eV (3%), and bound every complex a little too weakly.", "charges_and_bond_orders": "Charges, Wiberg's bond orders (both in intrinsic atomic orbitals) and frontier levels are ωB97M-V's in SMD. Atoms are numbered by their lines in that point's own structure, and angles are in degrees.", "free_energies": "A free energy adds to each method's energy the zero-point and thermal terms of a rigid rotor and harmonic oscillator, with Grimme's free-rotor entropy for soft modes, at 1 mol/L. Each state is the lowest arrangement that was found for it, with no symmetry number or entropy of conformers, so values are for one bond. Changes of conformer and of hydrogen bonds, the moves of protons away from an intermediate's centre or within the reactants' and products' complexes, and a metal's uptake of water are all taken to be fast.", "barriers_and_rates": "The barrier is the largest rise in free energy along the path, from the separate reactants, their complex, or any intermediate that is reached before that rise's top. B3LYP-D4, with estimated thermal terms, judges which minima off the path are so reached. But where such a minimum seemed deep enough to raise the barrier, and its way in lay within about 30 kJ/mol of that top, ωB97M-V at 25 °C settles it for all methods. Every method's barrier is along the path that is lowest by ωB97M-V, which needn't be its own lowest. Rates are Eyring's, with no tunnelling or recrossing. The continuum is that of pure water at 25 °C at every temperature, which is a rough stand-in for a hot or concentrated bath, and its own entropy is counted in the energy. Bringing molecules together costs a gas's entropy here, so a barrier from the separate reactants probably grows too fast with temperature, by roughly 15 kJ/mol in 100 K, and these rates give no reliable activation energy."}, "known_errors": "These calculations missed their check against measurements, in every method. On 31 measured rates of molecules in water, ωB97M-V's barriers are 13 kJ/mol (17%) off on average, which is over a hundredfold in rate. It orders 49 of 53 clearly different pairs of molecules' rates rightly, but its differences are about as far off as the measured ones are large. Against 19 etch rates of Si, Ge and their compounds, each taken as one site's barrier, it's 27 kJ/mol (30%) off, and orders only 16 of 21 clear pairs rightly, so it doesn't predict selectivities. Its 22 activation energies are 30 kJ/mol (51%) too low on average. No molecule tested an oxidation, fluoride's attack on Si, or any bond of Si or Ge but Si–O, and nothing tested HfO₂, ZrO₂, a low-k film or any III–V compound but AlN. For Si–O bonds, ωB97M-V's barriers are 13 kJ/mol (19%) too high on average for four methylsiloxanes with H₃O⁺ and OH⁻, but 30 (30%) too low against six etch rates of silica. Water's own path also runs in such a bath, so a barrier above water's doesn't mean that this etchant slows the step. In our own tests, three new searches in place of the one, with an earlier and less thorough way of following them up, moved 102 barriers by 4 kJ/mol (6%) on average, 13 of them by over 10, and by at most 26. Converging and vibrating the structures again in a triple-zeta basis on every atom moved 21 smaller cases' barriers by 1.2 kJ/mol (1.4%) on average, and by at most 4. The forces leave out the grid's response. Adding it, on a finer grid, moved 34 structures' free energies by 0.3 kJ/mol on average (0.4% of a typical barrier), and by at most 3.", "separate_reactants": {"about": "The zero of every level is the cluster alone at 1 mol/L, and the etchant together with its waters at 1 mol/L, each in the continuum.", "cluster": {"centre": "Si2", "centre's_charge": 1.79, "centre's_neighbours": [{"atoms": "Si2–O5", "group": "O(Si), which leaves", "length_ang": 1.659, "bond_order": 0.67, "charge": -1.03, "hydrogen_bonds_accepted": 0}, {"atoms": "Si2–N1", "group": "NH₂", "length_ang": 1.719, "bond_order": 0.79, "charge": -1.06, "hydrogen_bonds_accepted": 0, "angle_from_the_leaving_atom": 104}, {"atoms": "Si2–N3", "group": "NH₂", "length_ang": 1.704, "bond_order": 0.83, "charge": -1.06, "hydrogen_bonds_accepted": 0, "angle_from_the_leaving_atom": 118}, {"atoms": "Si2–N4", "group": "NH₂", "length_ang": 1.715, "bond_order": 0.81, "charge": -1.06, "hydrogen_bonds_accepted": 0, "angle_from_the_leaving_atom": 103}], "highest_filled_eV": -9.337, "lowest_empty_eV": 0.83}, "etchant_with_its_waters": {"molecules": "H₃PO₄ + 4 H₂O", "highest_filled_eV": -11.133}}, "mechanism": "associative: the centre takes a new group, and the bond breaks afterwards", "lowest_path_found": [{"point": "the reactants' complex", "molecules": "Si₂H₁₀N₃O⁺ + H₂PO₄⁻ + 4 H₂O", "free_energy_at_25_C_kJ_per_mol": {"ωB97M-V": -8.9, "PBE0-D3(BJ)": -20.4, "r²SCAN-D4": -17.3, "LC-ωPBE-D3(BJ)": -15.7, "ωB97M-V in C-PCM": -5.0}, "energy_without_thermal_terms_by_ωB97M-V_kJ_per_mol": -69.3, "centre": "Si2", "centre's_charge": 1.84, "centre's_neighbours": [{"atoms": "Si2–O5", "group": "O(Si), which leaves", "length_ang": 1.616, "bond_order": 0.76, "charge": -1.0, "hydrogen_bonds_accepted": 0}, {"atoms": "Si2–N1", "group": "NH₂", "length_ang": 1.715, "bond_order": 0.8, "charge": -1.01, "hydrogen_bonds_accepted": 1, "angle_from_the_leaving_atom": 117}, {"atoms": "Si2–N3", "group": "NH₃", "length_ang": 1.822, "bond_order": 0.56, "charge": -0.81, "hydrogen_bonds_accepted": 0, "angle_from_the_leaving_atom": 103}, {"atoms": "Si2–N4", "group": "NH₂", "length_ang": 1.678, "bond_order": 0.9, "charge": -1.06, "hydrogen_bonds_accepted": 0, "angle_from_the_leaving_atom": 111}], "imaginary_modes_counted_as_real_per_cm": ["13i"]}, {"point": "saddle 1", "what": "Between the two ends of its descents, Si2–O13 forms.", "unstable_mode_per_cm": "99i", "that_mode_mostly_changes": ["Si2–O13"], "free_energy_at_25_C_kJ_per_mol": {"ωB97M-V": 15.4, "PBE0-D3(BJ)": 9.7, "r²SCAN-D4": 8.4, "LC-ωPBE-D3(BJ)": 10.4, "ωB97M-V in C-PCM": 26.2}, "energy_without_thermal_terms_by_ωB97M-V_kJ_per_mol": -64.2, "centre": "Si2", "centre's_charge": 1.8, "centre's_neighbours": [{"atoms": "Si2–O5", "group": "O(Si), which leaves", "length_ang": 1.657, "bond_order": 0.68, "charge": -1.02, "hydrogen_bonds_accepted": 0}, {"atoms": "Si2–N1", "group": "NH₂", "length_ang": 1.689, "bond_order": 0.88, "charge": -1.03, "hydrogen_bonds_accepted": 0, "angle_from_the_leaving_atom": 101}, {"atoms": "Si2–N3", "group": "NH₃", "length_ang": 1.848, "bond_order": 0.55, "charge": -0.79, "hydrogen_bonds_accepted": 0, "angle_from_the_leaving_atom": 96}, {"atoms": "Si2–N4", "group": "NH₂", "length_ang": 1.735, "bond_order": 0.77, "charge": -0.99, "hydrogen_bonds_accepted": 1, "angle_from_the_leaving_atom": 101}, {"atoms": "Si2–O13", "group": "OH₂", "length_ang": 2.305, "bond_order": 0.21, "charge": -0.76, "hydrogen_bonds_accepted": 0, "angle_from_the_leaving_atom": 175}]}, {"point": "intermediate 1", "what": "an adduct", "molecules": "Si₂H₁₂N₃O₂⁺ + H₂PO₄⁻ + 3 H₂O", "free_energy_at_25_C_kJ_per_mol": {"ωB97M-V": -3.1, "PBE0-D3(BJ)": -8.7, "r²SCAN-D4": -10.4, "LC-ωPBE-D3(BJ)": -14.7, "ωB97M-V in C-PCM": 15.3}, "energy_without_thermal_terms_by_ωB97M-V_kJ_per_mol": -76.1, "centre": "Si2", "centre's_charge": 1.76, "centre's_neighbours": [{"atoms": "Si2–O5", "group": "O(Si), which leaves", "length_ang": 1.684, "bond_order": 0.63, "charge": -1.0, "hydrogen_bonds_accepted": 1}, {"atoms": "Si2–N1", "group": "NH₂", "length_ang": 1.703, "bond_order": 0.86, "charge": -1.03, "hydrogen_bonds_accepted": 0, "angle_from_the_leaving_atom": 119}, {"atoms": "Si2–N3", "group": "NH₂", "length_ang": 1.748, "bond_order": 0.75, "charge": -0.99, "hydrogen_bonds_accepted": 1, "angle_from_the_leaving_atom": 113}, {"atoms": "Si2–N4", "group": "NH₃", "length_ang": 1.97, "bond_order": 0.44, "charge": -0.76, "hydrogen_bonds_accepted": 0, "angle_from_the_leaving_atom": 88}, {"atoms": "Si2–O7", "group": "OH₂", "length_ang": 1.859, "bond_order": 0.44, "charge": -0.72, "hydrogen_bonds_accepted": 0, "angle_from_the_leaving_atom": 93}], "imaginary_modes_counted_as_real_per_cm": ["38i"]}, {"point": "saddle 2", "what": "Between the two ends of its descents, H28 moves from O10 to N1.", "unstable_mode_per_cm": "849i", "that_mode_mostly_changes": ["N1–H28", "O10–H28"], "free_energy_at_25_C_kJ_per_mol": {"ωB97M-V": 7.1, "PBE0-D3(BJ)": -7.4, "r²SCAN-D4": -16.9, "LC-ωPBE-D3(BJ)": -5.4, "ωB97M-V in C-PCM": 18.6}, "energy_without_thermal_terms_by_ωB97M-V_kJ_per_mol": -64.6, "centre": "Si2", "centre's_charge": 1.78, "centre's_neighbours": [{"atoms": "Si2–O5", "group": "O(Si), which leaves", "length_ang": 1.705, "bond_order": 0.6, "charge": -1.03, "hydrogen_bonds_accepted": 0}, {"atoms": "Si2–N1", "group": "NH₂", "length_ang": 1.793, "bond_order": 0.64, "charge": -0.92, "hydrogen_bonds_accepted": 1, "angle_from_the_leaving_atom": 92}, {"atoms": "Si2–N3", "group": "NH₂", "length_ang": 1.705, "bond_order": 0.87, "charge": -1.02, "hydrogen_bonds_accepted": 0, "angle_from_the_leaving_atom": 96}, {"atoms": "Si2–N4", "group": "NH₃", "length_ang": 1.988, "bond_order": 0.44, "charge": -0.78, "hydrogen_bonds_accepted": 0, "angle_from_the_leaving_atom": 174}, {"atoms": "Si2–O7", "group": "OH₂", "length_ang": 1.747, "bond_order": 0.55, "charge": -0.73, "hydrogen_bonds_accepted": 0, "angle_from_the_leaving_atom": 90}], "other_changing_bonds": [{"atoms": "N1–H28", "length_ang": 1.343, "bond_order": 0.38}, {"atoms": "O10–H28", "length_ang": 1.174, "bond_order": 0.46}]}, {"point": "intermediate 2", "what": "an adduct", "molecules": "Si₂H₁₃N₃O₂²⁺ + HPO₄²⁻ + 3 H₂O", "free_energy_at_25_C_kJ_per_mol": {"ωB97M-V": 6.1, "PBE0-D3(BJ)": -7.3, "r²SCAN-D4": -15.4, "LC-ωPBE-D3(BJ)": -7.2, "ωB97M-V in C-PCM": 23.7}, "energy_without_thermal_terms_by_ωB97M-V_kJ_per_mol": -78.0, "centre": "Si2", "centre's_charge": 1.79, "centre's_neighbours": [{"atoms": "Si2–O5", "group": "O(Si), which leaves", "length_ang": 1.696, "bond_order": 0.62, "charge": -1.03, "hydrogen_bonds_accepted": 0}, {"atoms": "Si2–N1", "group": "NH₃", "length_ang": 1.854, "bond_order": 0.55, "charge": -0.8, "hydrogen_bonds_accepted": 0, "angle_from_the_leaving_atom": 89}, {"atoms": "Si2–N3", "group": "NH₂", "length_ang": 1.694, "bond_order": 0.91, "charge": -1.01, "hydrogen_bonds_accepted": 0, "angle_from_the_leaving_atom": 97}, {"atoms": "Si2–N4", "group": "NH₃", "length_ang": 1.968, "bond_order": 0.46, "charge": -0.78, "hydrogen_bonds_accepted": 0, "angle_from_the_leaving_atom": 174}, {"atoms": "Si2–O7", "group": "OH₂", "length_ang": 1.736, "bond_order": 0.57, "charge": -0.74, "hydrogen_bonds_accepted": 0, "angle_from_the_leaving_atom": 91}]}, {"point": "saddle 3", "what": "Between the two ends of its descents, H26 moves from O7 to O13 and H31 moves from O13 to O10.", "unstable_mode_per_cm": "442i", "that_mode_mostly_changes": ["O13–H26", "O7–H26"], "free_energy_at_25_C_kJ_per_mol": {"ωB97M-V": 3.0, "PBE0-D3(BJ)": -11.4, "r²SCAN-D4": -20.0, "LC-ωPBE-D3(BJ)": -10.9, "ωB97M-V in C-PCM": 20.6}, "energy_without_thermal_terms_by_ωB97M-V_kJ_per_mol": -76.9, "note": "By ωB97M-V, with the thermal terms, it lies under a neighbouring minimum, and so is no barrier from that side.", "centre": "Si2", "centre's_charge": 1.79, "centre's_neighbours": [{"atoms": "Si2–O5", "group": "O(Si), which leaves", "length_ang": 1.699, "bond_order": 0.61, "charge": -1.03, "hydrogen_bonds_accepted": 0}, {"atoms": "Si2–N1", "group": "NH₃", "length_ang": 1.859, "bond_order": 0.54, "charge": -0.79, "hydrogen_bonds_accepted": 0, "angle_from_the_leaving_atom": 89}, {"atoms": "Si2–N3", "group": "NH₂", "length_ang": 1.695, "bond_order": 0.9, "charge": -1.01, "hydrogen_bonds_accepted": 0, "angle_from_the_leaving_atom": 96}, {"atoms": "Si2–N4", "group": "NH₃", "length_ang": 1.976, "bond_order": 0.45, "charge": -0.78, "hydrogen_bonds_accepted": 0, "angle_from_the_leaving_atom": 174}, {"atoms": "Si2–O7", "group": "OH₂", "length_ang": 1.723, "bond_order": 0.59, "charge": -0.77, "hydrogen_bonds_accepted": 0, "angle_from_the_leaving_atom": 91}], "other_changing_bonds": [{"atoms": "O7–H26", "length_ang": 1.146, "bond_order": 0.47}, {"atoms": "O10–H31", "length_ang": 1.549, "bond_order": 0.18}, {"atoms": "O13–H26", "length_ang": 1.282, "bond_order": 0.35}, {"atoms": "O13–H31", "length_ang": 1.026, "bond_order": 0.66}]}, {"point": "intermediate 3", "what": "an adduct", "molecules": "Si₂H₁₂N₃O₂⁺ + H₂PO₄⁻ + 3 H₂O", "free_energy_at_25_C_kJ_per_mol": {"ωB97M-V": -59.5, "PBE0-D3(BJ)": -67.4, "r²SCAN-D4": -69.4, "LC-ωPBE-D3(BJ)": -71.0, "ωB97M-V in C-PCM": -43.2}, "energy_without_thermal_terms_by_ωB97M-V_kJ_per_mol": -141.7, "centre": "Si2", "centre's_charge": 1.8, "centre's_neighbours": [{"atoms": "Si2–O5", "group": "O(Si), which leaves", "length_ang": 1.645, "bond_order": 0.7, "charge": -1.01, "hydrogen_bonds_accepted": 0}, {"atoms": "Si2–N1", "group": "NH₃", "length_ang": 1.949, "bond_order": 0.46, "charge": -0.77, "hydrogen_bonds_accepted": 0, "angle_from_the_leaving_atom": 92}, {"atoms": "Si2–N3", "group": "NH₃", "length_ang": 1.963, "bond_order": 0.44, "charge": -0.76, "hydrogen_bonds_accepted": 0, "angle_from_the_leaving_atom": 91}, {"atoms": "Si2–N4", "group": "NH₂", "length_ang": 1.736, "bond_order": 0.79, "charge": -1.0, "hydrogen_bonds_accepted": 1, "angle_from_the_leaving_atom": 121}, {"atoms": "Si2–O13", "group": "OH", "length_ang": 1.668, "bond_order": 0.7, "charge": -0.88, "hydrogen_bonds_accepted": 2, "angle_from_the_leaving_atom": 117}]}, {"point": "saddle 4", "what": "Between the two ends of its descents, H21 moves from O10 to N4.", "unstable_mode_per_cm": "890i", "that_mode_mostly_changes": ["N4–H21", "O10–H21"], "free_energy_at_25_C_kJ_per_mol": {"ωB97M-V": -45.2, "PBE0-D3(BJ)": -56.9, "r²SCAN-D4": -60.7, "LC-ωPBE-D3(BJ)": -60.1, "ωB97M-V in C-PCM": -24.7}, "energy_without_thermal_terms_by_ωB97M-V_kJ_per_mol": -120.7, "note": "By ωB97M-V, with the thermal terms, it lies under a neighbouring minimum, and so is no barrier from that side.", "centre": "Si2", "centre's_charge": 1.82, "centre's_neighbours": [{"atoms": "Si2–O5", "group": "O(Si), which leaves", "length_ang": 1.636, "bond_order": 0.7, "charge": -1.01, "hydrogen_bonds_accepted": 0}, {"atoms": "Si2–N1", "group": "NH₃", "length_ang": 1.943, "bond_order": 0.46, "charge": -0.77, "hydrogen_bonds_accepted": 0, "angle_from_the_leaving_atom": 90}, {"atoms": "Si2–N3", "group": "NH₃", "length_ang": 1.916, "bond_order": 0.49, "charge": -0.78, "hydrogen_bonds_accepted": 0, "angle_from_the_leaving_atom": 89}, {"atoms": "Si2–N4", "group": "NH₃", "length_ang": 1.798, "bond_order": 0.64, "charge": -0.89, "hydrogen_bonds_accepted": 0, "angle_from_the_leaving_atom": 117}, {"atoms": "Si2–O13", "group": "OH", "length_ang": 1.653, "bond_order": 0.76, "charge": -0.9, "hydrogen_bonds_accepted": 0, "angle_from_the_leaving_atom": 122}], "other_changing_bonds": [{"atoms": "N4–H21", "length_ang": 1.275, "bond_order": 0.44}, {"atoms": "O10–H21", "length_ang": 1.228, "bond_order": 0.4}], "other_imaginary_modes_counted_as_real_per_cm": ["20i"]}, {"point": "intermediate 4", "what": "an adduct", "molecules": "Si₂H₁₃N₃O₂²⁺ + HPO₄²⁻ + 3 H₂O", "free_energy_at_25_C_kJ_per_mol": {"ωB97M-V": -40.9, "PBE0-D3(BJ)": -50.8, "r²SCAN-D4": -52.5, "LC-ωPBE-D3(BJ)": -54.3, "ωB97M-V in C-PCM": -23.4}, "energy_without_thermal_terms_by_ωB97M-V_kJ_per_mol": -127.9, "centre": "Si2", "centre's_charge": 1.84, "centre's_neighbours": [{"atoms": "Si2–O5", "group": "O(Si), which leaves", "length_ang": 1.63, "bond_order": 0.72, "charge": -1.01, "hydrogen_bonds_accepted": 0}, {"atoms": "Si2–N1", "group": "NH₃", "length_ang": 1.945, "bond_order": 0.47, "charge": -0.78, "hydrogen_bonds_accepted": 0, "angle_from_the_leaving_atom": 87}, {"atoms": "Si2–N3", "group": "NH₃", "length_ang": 1.834, "bond_order": 0.58, "charge": -0.82, "hydrogen_bonds_accepted": 0, "angle_from_the_leaving_atom": 120}, {"atoms": "Si2–N4", "group": "NH₃", "length_ang": 1.904, "bond_order": 0.5, "charge": -0.78, "hydrogen_bonds_accepted": 0, "angle_from_the_leaving_atom": 91}, {"atoms": "Si2–O13", "group": "OH", "length_ang": 1.646, "bond_order": 0.78, "charge": -0.89, "hydrogen_bonds_accepted": 0, "angle_from_the_leaving_atom": 124}]}, {"point": "saddle 5", "what": "Between the two ends of its descents, Si2–O14 forms and H32 moves from O14 to O10.", "unstable_mode_per_cm": "95i", "that_mode_mostly_changes": ["Si2–O14"], "free_energy_at_25_C_kJ_per_mol": {"ωB97M-V": -19.3, "PBE0-D3(BJ)": -23.3, "r²SCAN-D4": -30.0, "LC-ωPBE-D3(BJ)": -29.9, "ωB97M-V in C-PCM": 3.7}, "energy_without_thermal_terms_by_ωB97M-V_kJ_per_mol": -105.5, "centre": "Si2", "centre's_charge": 1.81, "centre's_neighbours": [{"atoms": "Si2–O5", "group": "O(Si), which leaves", "length_ang": 1.64, "bond_order": 0.7, "charge": -1.02, "hydrogen_bonds_accepted": 0}, {"atoms": "Si2–N1", "group": "NH₃", "length_ang": 1.899, "bond_order": 0.51, "charge": -0.77, "hydrogen_bonds_accepted": 0, "angle_from_the_leaving_atom": 97}, {"atoms": "Si2–N3", "group": "NH₃", "length_ang": 1.873, "bond_order": 0.56, "charge": -0.78, "hydrogen_bonds_accepted": 0, "angle_from_the_leaving_atom": 101}, {"atoms": "Si2–N4", "group": "NH₃", "length_ang": 1.93, "bond_order": 0.49, "charge": -0.76, "hydrogen_bonds_accepted": 0, "angle_from_the_leaving_atom": 95}, {"atoms": "Si2–O14", "group": "OH₂", "length_ang": 2.83, "bond_order": 0.08, "charge": -0.81, "hydrogen_bonds_accepted": 0, "angle_from_the_leaving_atom": 167}, {"atoms": "Si2–O15", "group": "OH", "length_ang": 1.662, "bond_order": 0.75, "charge": -0.89, "hydrogen_bonds_accepted": 0, "angle_from_the_leaving_atom": 112}]}, {"point": "intermediate 5", "what": "an adduct", "molecules": "Si₂H₁₄N₃O₃⁺ + H₂PO₄⁻ + 2 H₂O", "free_energy_at_25_C_kJ_per_mol": {"ωB97M-V": -86.3, "PBE0-D3(BJ)": -86.0, "r²SCAN-D4": -96.1, "LC-ωPBE-D3(BJ)": -95.2, "ωB97M-V in C-PCM": -69.8}, "energy_without_thermal_terms_by_ωB97M-V_kJ_per_mol": -186.6, "centre": "Si2", "centre's_charge": 1.77, "centre's_neighbours": [{"atoms": "Si2–O5", "group": "O(Si), which leaves", "length_ang": 1.719, "bond_order": 0.59, "charge": -1.04, "hydrogen_bonds_accepted": 0}, {"atoms": "Si2–N1", "group": "NH₃", "length_ang": 1.974, "bond_order": 0.44, "charge": -0.75, "hydrogen_bonds_accepted": 0, "angle_from_the_leaving_atom": 89}, {"atoms": "Si2–N3", "group": "NH₃", "length_ang": 1.992, "bond_order": 0.44, "charge": -0.76, "hydrogen_bonds_accepted": 0, "angle_from_the_leaving_atom": 86}, {"atoms": "Si2–N4", "group": "NH₃", "length_ang": 1.944, "bond_order": 0.47, "charge": -0.76, "hydrogen_bonds_accepted": 0, "angle_from_the_leaving_atom": 92}, {"atoms": "Si2–O14", "group": "OH", "length_ang": 1.751, "bond_order": 0.58, "charge": -0.88, "hydrogen_bonds_accepted": 1, "angle_from_the_leaving_atom": 175}, {"atoms": "Si2–O15", "group": "OH", "length_ang": 1.72, "bond_order": 0.61, "charge": -0.9, "hydrogen_bonds_accepted": 1, "angle_from_the_leaving_atom": 93}]}, {"point": "saddle 6", "what": "Between the two ends of its descents, Si2–O5 breaks and H28 moves from O12 to O5.", "unstable_mode_per_cm": "108i", "that_mode_mostly_changes": ["Si2–O5"], "free_energy_at_25_C_kJ_per_mol": {"ωB97M-V": -13.1, "PBE0-D3(BJ)": -15.2, "r²SCAN-D4": -24.6, "LC-ωPBE-D3(BJ)": -22.7, "ωB97M-V in C-PCM": 9.3}, "energy_without_thermal_terms_by_ωB97M-V_kJ_per_mol": -106.2, "centre": "Si2", "centre's_charge": 1.79, "centre's_neighbours": [{"atoms": "Si2–O5", "group": "OH(Si), which leaves", "length_ang": 2.467, "bond_order": 0.15, "charge": -0.91, "hydrogen_bonds_accepted": 0}, {"atoms": "Si2–N1", "group": "NH₃", "length_ang": 1.915, "bond_order": 0.51, "charge": -0.76, "hydrogen_bonds_accepted": 0, "angle_from_the_leaving_atom": 73}, {"atoms": "Si2–N3", "group": "NH₃", "length_ang": 1.918, "bond_order": 0.49, "charge": -0.75, "hydrogen_bonds_accepted": 0, "angle_from_the_leaving_atom": 82}, {"atoms": "Si2–N4", "group": "NH₃", "length_ang": 1.904, "bond_order": 0.52, "charge": -0.78, "hydrogen_bonds_accepted": 0, "angle_from_the_leaving_atom": 91}, {"atoms": "Si2–O14", "group": "OH", "length_ang": 1.662, "bond_order": 0.74, "charge": -0.92, "hydrogen_bonds_accepted": 0, "angle_from_the_leaving_atom": 79}, {"atoms": "Si2–O15", "group": "OH", "length_ang": 1.669, "bond_order": 0.7, "charge": -0.93, "hydrogen_bonds_accepted": 0, "angle_from_the_leaving_atom": 168}], "other_changing_bonds": [{"atoms": "O5–H28", "length_ang": 1.034, "bond_order": 0.63}, {"atoms": "O12–H28", "length_ang": 1.481, "bond_order": 0.2}]}, {"point": "the products' complex", "molecules": "SiH₁₁N₃O₂²⁺ + HPO₄²⁻ + SiH₄O + 2 H₂O", "free_energy_at_25_C_kJ_per_mol": {"ωB97M-V": -41.9, "PBE0-D3(BJ)": -54.4, "r²SCAN-D4": -60.2, "LC-ωPBE-D3(BJ)": -54.7, "ωB97M-V in C-PCM": -22.6}, "energy_without_thermal_terms_by_ωB97M-V_kJ_per_mol": -129.8, "centre": "Si2", "centre's_charge": 1.84, "centre's_neighbours": [{"atoms": "Si2–O5", "group": "OH(Si), which leaves", "length_ang": 3.97, "bond_order": 0, "charge": -0.93, "hydrogen_bonds_accepted": 1}, {"atoms": "Si2–N1", "group": "NH₃", "length_ang": 1.844, "bond_order": 0.56, "charge": -0.81, "hydrogen_bonds_accepted": 0}, {"atoms": "Si2–N3", "group": "NH₃", "length_ang": 1.941, "bond_order": 0.46, "charge": -0.77, "hydrogen_bonds_accepted": 0}, {"atoms": "Si2–N4", "group": "NH₃", "length_ang": 1.95, "bond_order": 0.47, "charge": -0.78, "hydrogen_bonds_accepted": 0}, {"atoms": "Si2–O14", "group": "OH", "length_ang": 1.626, "bond_order": 0.79, "charge": -0.96, "hydrogen_bonds_accepted": 0}, {"atoms": "Si2–O15", "group": "OH", "length_ang": 1.65, "bond_order": 0.78, "charge": -0.89, "hydrogen_bonds_accepted": 0}]}], "another_path": {"mechanism": "associative: the centre takes a new group, and the bond breaks afterwards", "points": ["the reactants' complex", {"point": "saddle 7", "what": "Between the two ends of its descents, Si2–O13 forms and H31 moves from O13 to O15.", "unstable_mode_per_cm": "114i", "that_mode_mostly_changes": ["Si2–O13"], "free_energy_at_25_C_kJ_per_mol": {"ωB97M-V": 35.5, "PBE0-D3(BJ)": 24.3, "r²SCAN-D4": 22.5, "LC-ωPBE-D3(BJ)": 24.6, "ωB97M-V in C-PCM": 53.3}, "energy_without_thermal_terms_by_ωB97M-V_kJ_per_mol": -42.0, "centre": "Si2", "centre's_charge": 1.83, "centre's_neighbours": [{"atoms": "Si2–O5", "group": "O(Si), which leaves", "length_ang": 1.63, "bond_order": 0.72, "charge": -1.02, "hydrogen_bonds_accepted": 0}, {"atoms": "Si2–N1", "group": "NH₂", "length_ang": 1.671, "bond_order": 0.94, "charge": -1.02, "hydrogen_bonds_accepted": 0, "angle_from_the_leaving_atom": 104}, {"atoms": "Si2–N3", "group": "NH₃", "length_ang": 1.809, "bond_order": 0.6, "charge": -0.81, "hydrogen_bonds_accepted": 0, "angle_from_the_leaving_atom": 99}, {"atoms": "Si2–N4", "group": "NH₃", "length_ang": 1.812, "bond_order": 0.6, "charge": -0.81, "hydrogen_bonds_accepted": 0, "angle_from_the_leaving_atom": 100}, {"atoms": "Si2–O13", "group": "OH₂", "length_ang": 2.411, "bond_order": 0.17, "charge": -0.78, "hydrogen_bonds_accepted": 0, "angle_from_the_leaving_atom": 176}]}, "intermediate 3", "saddle 4", "intermediate 4", "saddle 5", "intermediate 5", "saddle 6", "the products' complex"]}, "other_minima": [{"point": "intermediate 6", "what": "an adduct", "molecules": "Si₂H₁₄PN₃O₆ + 3 H₂O", "free_energy_at_25_C_kJ_per_mol": {"ωB97M-V": -113.3, "PBE0-D3(BJ)": -112.9, "r²SCAN-D4": -117.4, "LC-ωPBE-D3(BJ)": -124.8, "ωB97M-V in C-PCM": -101.3}, "energy_without_thermal_terms_by_ωB97M-V_kJ_per_mol": -211.2, "centre": "Si2", "centre's_charge": 1.77, "centre's_neighbours": [{"atoms": "Si2–O5", "group": "O(Si), which leaves", "length_ang": 1.722, "bond_order": 0.59, "charge": -1.03, "hydrogen_bonds_accepted": 0}, {"atoms": "Si2–N1", "group": "NH₃", "length_ang": 1.952, "bond_order": 0.46, "charge": -0.75, "hydrogen_bonds_accepted": 0, "angle_from_the_leaving_atom": 92}, {"atoms": "Si2–N3", "group": "NH₃", "length_ang": 1.95, "bond_order": 0.47, "charge": -0.76, "hydrogen_bonds_accepted": 0, "angle_from_the_leaving_atom": 179}, {"atoms": "Si2–N4", "group": "NH₃", "length_ang": 1.945, "bond_order": 0.47, "charge": -0.76, "hydrogen_bonds_accepted": 0, "angle_from_the_leaving_atom": 92}, {"atoms": "Si2–O11", "group": "O(P)", "length_ang": 1.776, "bond_order": 0.52, "charge": -0.99, "hydrogen_bonds_accepted": 0, "angle_from_the_leaving_atom": 91}, {"atoms": "Si2–O13", "group": "OH", "length_ang": 1.727, "bond_order": 0.61, "charge": -0.96, "hydrogen_bonds_accepted": 0, "angle_from_the_leaving_atom": 93}]}], "ways_into_side_wells": [{"from": "intermediate 4", "to": "intermediate 6", "point": "saddle 8", "what": "Between the two ends of its descents, Si2–O11 forms.", "unstable_mode_per_cm": "68i", "that_mode_mostly_changes": ["Si2–O11"], "free_energy_at_25_C_kJ_per_mol": {"ωB97M-V": -26.8, "PBE0-D3(BJ)": -32.3, "r²SCAN-D4": -37.6, "LC-ωPBE-D3(BJ)": -38.7, "ωB97M-V in C-PCM": -5.8}, "energy_without_thermal_terms_by_ωB97M-V_kJ_per_mol": -124.2, "centre": "Si2", "centre's_charge": 1.83, "centre's_neighbours": [{"atoms": "Si2–O5", "group": "O(Si), which leaves", "length_ang": 1.639, "bond_order": 0.72, "charge": -1.01, "hydrogen_bonds_accepted": 0}, {"atoms": "Si2–N1", "group": "NH₃", "length_ang": 1.94, "bond_order": 0.48, "charge": -0.77, "hydrogen_bonds_accepted": 0, "angle_from_the_leaving_atom": 89}, {"atoms": "Si2–N3", "group": "NH₃", "length_ang": 1.877, "bond_order": 0.54, "charge": -0.78, "hydrogen_bonds_accepted": 0, "angle_from_the_leaving_atom": 138}, {"atoms": "Si2–N4", "group": "NH₃", "length_ang": 1.897, "bond_order": 0.51, "charge": -0.77, "hydrogen_bonds_accepted": 0, "angle_from_the_leaving_atom": 91}, {"atoms": "Si2–O11", "group": "O(P)", "length_ang": 2.887, "bond_order": 0.06, "charge": -1.05, "hydrogen_bonds_accepted": 1, "angle_from_the_leaving_atom": 72}, {"atoms": "Si2–O13", "group": "OH", "length_ang": 1.648, "bond_order": 0.75, "charge": -0.91, "hydrogen_bonds_accepted": 0, "angle_from_the_leaving_atom": 115}]}], "net_reaction": {"about": "That bond's reaction with the neutral reagent, between separate molecules in the continuum with no explicit water, each at 1 mol/L but for water, which is pure. Against eight measured equilibria, ωB97M-V's net reactions are 28 kJ/mol (109%) too favourable for the four in which HF replaces a borate's OH, and 6 (47%) off on average for the rest.", "smiles": "N[Si](N)(N)O[SiH3] + O >> N[Si](N)(N)O + O[SiH3]", "free_energy_at_25_C_kJ_per_mol": {"ωB97M-V": 6.8, "PBE0-D3(BJ)": 7.5, "r²SCAN-D4": 6.6, "LC-ωPBE-D3(BJ)": 8.8, "CCSD(T)": 8.6, "ωB97M-V in C-PCM": 7.3}, "energy_without_thermal_terms_by_ωB97M-V_kJ_per_mol": 20.9}, "other_saddles_or_held_points": {"about": "These are the structures' own B3LYP-D4 energies, with no thermal terms, above the reactants' complex. None is on the paths above.", "list": [{"between": ["intermediate 5", "an adduct"], "is_a_saddle": true, "energy_kJ_per_mol": -9.8, "changing_bonds_ang": ["O–H 1.22", "O–H 1.19"]}, {"between": ["intermediate 6", "intermediate 3"], "is_a_saddle": true, "energy_kJ_per_mol": -3.1, "changing_bonds_ang": ["Si–O 2.79", "O–H 1.03"]}, {"between": ["the products' complex", "an adduct"], "is_a_saddle": true, "energy_kJ_per_mol": 10.0, "changing_bonds_ang": ["Si–O 2.66"]}, {"between": ["intermediate 3", "intermediate 1"], "is_a_saddle": true, "energy_kJ_per_mol": 14.9, "changing_bonds_ang": ["N–H 1.34", "O–H 1.07", "O–H 1.18", "O–H 1.43"]}]}, "starts_in_the_search": 9423, "series": ["Si–OSiH₃, with OH or NH₂ on the centre, in which what changes is the number of NH₂ groups on the centre", "Si(NH₂)₃ bound to SiH₃ through a bridge, in which what changes is the bridge", "Si(NH₂)₃–OSiH₃ with each etchant"], "structures_ang": {"the separate cluster": ["N 0.515 0.556 1.552", "Si 0.456 -0.465 0.170", "N 1.905 -0.155 -0.669", "N 0.337 -2.172 0.287", "O -0.969 -0.055 -0.574", "Si -1.861 1.277 -0.934", "H 1.341 0.540 2.148", "H -0.322 0.682 2.118", "H 2.292 0.783 -0.733", "H 2.198 -0.735 -1.451", "H 1.093 -2.695 0.724", "H -0.562 -2.594 0.513", "H -2.486 1.834 0.292", "H -1.013 2.325 -1.558", "H -2.925 0.875 -1.884"], "the reactants' complex": ["N 0.328 1.212 -1.179", "Si 1.958 0.744 -0.921", "N 1.891 0.098 0.781", "N 2.432 -0.417 -2.035", "O 3.056 1.925 -0.810", "Si 3.876 3.249 -1.352", "O -4.209 0.352 1.904", "O -1.670 -0.544 1.756", "P -1.325 -1.490 0.627", "O -2.330 -2.712 0.572", "O 0.081 -2.042 0.652", "O -1.587 -0.766 -0.778", "O -4.860 -2.045 0.799", "O -0.025 1.566 2.227", "O 0.937 -3.037 -1.757", "H -0.063 1.891 -0.523", "H 0.104 1.511 -2.131", "H 1.350 -0.802 0.805", "H 2.819 -0.074 1.185", "H 3.415 -0.527 -2.275", "H 1.914 -1.298 -2.127", "H 2.914 4.247 -1.875", "H 4.812 2.841 -2.425", "H 4.628 3.814 -0.210", "H -4.451 0.436 2.838", "H -3.253 0.080 1.902", "H -4.762 -1.142 1.198", "H -3.311 -2.472 0.637", "H 1.366 0.736 1.428", "H -0.904 -0.055 -0.966", "H -5.279 -1.901 -0.064", "H -0.665 0.817 2.106", "H 0.068 1.670 3.186", "H 0.138 -3.151 -2.292", "H 0.607 -2.711 -0.883"], "saddle 1": ["N 1.750 -2.305 -2.509", "Si 1.296 -1.386 -1.168", "N -0.133 -2.110 -0.247", "N 1.338 0.342 -1.019", "O 2.459 -1.815 -0.068", "Si 3.283 -1.543 1.320", "O -1.645 3.169 -0.710", "O 0.217 -0.043 2.928", "P -0.807 0.794 2.005", "O 0.121 1.631 1.011", "O -1.563 -0.263 1.239", "O -1.585 1.775 2.827", "O -0.442 -0.804 -2.564", "O -3.329 3.393 1.500", "O -2.349 0.517 -1.285", "H 2.625 -2.822 -2.495", "H 1.353 -2.215 -3.438", "H 0.190 -2.834 0.405", "H -0.822 -2.552 -0.864", "H 0.952 0.875 -1.798", "H 2.277 0.696 -0.825", "H 2.614 -2.231 2.451", "H 4.656 -2.081 1.167", "H 3.355 -0.088 1.605", "H -2.325 3.332 -0.015", "H -0.901 2.801 -0.196", "H 0.791 0.511 3.484", "H 0.566 1.079 0.276", "H -0.664 -1.404 0.331", "H -0.878 -1.527 -3.042", "H -1.184 -0.282 -2.129", "H -4.163 2.910 1.404", "H -2.741 2.788 2.021", "H -2.153 1.482 -1.240", "H -2.160 0.212 -0.364"], "intermediate 1": ["N -0.975 -2.780 -0.948", "Si -1.023 -1.129 -0.534", "N -2.303 -0.252 0.271", "N -1.821 -0.691 -2.281", "O 0.275 -0.142 -0.952", "Si 1.921 -0.314 -1.008", "O -0.297 -1.520 1.133", "O -0.378 2.496 -1.331", "P -0.647 3.095 0.142", "O 0.459 2.612 1.060", "O -0.845 4.567 0.004", "O -2.026 2.434 0.601", "O 0.248 0.489 2.613", "O 3.096 3.035 0.591", "O 1.505 -3.411 1.351", "H -1.299 -3.152 -1.835", "H -0.713 -3.514 -0.298", "H -2.498 -0.549 1.227", "H -3.193 -0.187 -0.223", "H -1.211 -0.982 -3.052", "H -2.733 -1.131 -2.444", "H 2.499 -0.257 0.353", "H 2.444 0.802 -1.826", "H 2.270 -1.612 -1.633", "H -0.050 -0.727 1.738", "H 0.416 -2.225 1.219", "H -0.132 1.541 -1.300", "H 0.332 1.299 2.028", "H -1.956 0.319 -2.395", "H 1.109 0.393 3.047", "H 1.980 -3.564 0.518", "H 3.285 3.926 0.918", "H 2.126 2.910 0.749", "H 2.199 -3.203 1.997", "H -2.068 1.424 0.501"], "saddle 2": ["N 0.751 -0.214 2.026", "Si 1.594 0.367 0.555", "N 3.104 1.158 0.501", "N 0.739 2.130 0.882", "O 2.186 -1.194 0.207", "Si 3.129 -2.014 -0.840", "O 0.552 0.294 -0.845", "O -3.840 0.061 2.213", "P -2.586 0.445 1.256", "O -1.645 -0.771 1.497", "O -1.960 1.739 1.714", "O -3.098 0.484 -0.180", "O -0.163 -1.888 -1.871", "O -1.301 1.822 -1.607", "O -2.818 -1.650 -1.757", "H 1.170 -1.071 2.393", "H 0.696 0.452 2.800", "H 3.255 2.149 0.662", "H 3.978 0.649 0.413", "H 0.818 2.767 0.083", "H 1.180 2.612 1.672", "H 4.567 -1.807 -0.519", "H 2.827 -3.463 -0.734", "H 2.905 -1.576 -2.242", "H -0.168 0.981 -1.152", "H 0.313 -0.626 -1.276", "H -4.592 0.668 2.111", "H -0.528 -0.516 1.750", "H -0.274 2.056 1.119", "H -1.163 -1.848 -1.863", "H 0.095 -1.967 -2.802", "H -1.451 1.700 -2.557", "H -2.064 1.366 -1.144", "H -2.961 -0.885 -1.132", "H -3.247 -2.409 -1.334"], "intermediate 2": ["N 0.631 -0.230 1.580", "Si 1.479 0.207 -0.011", "N 2.906 1.115 -0.110", "N 0.449 1.884 0.035", "O 2.217 -1.320 -0.015", "Si 3.095 -2.359 -0.916", "O 0.470 -0.237 -1.353", "O -4.117 -0.297 1.409", "P -2.784 -0.020 0.503", "O -1.878 -1.197 0.875", "O -2.200 1.325 0.928", "O -3.214 -0.021 -0.960", "O -0.659 -2.457 -1.072", "O -1.357 1.056 -2.418", "O -0.828 1.716 3.194", "H 1.175 -0.923 2.101", "H 0.404 0.549 2.226", "H 2.961 2.128 -0.140", "H 3.821 0.674 -0.132", "H 0.494 2.397 -0.852", "H 0.804 2.526 0.751", "H 4.510 -1.910 -1.001", "H 3.055 -3.696 -0.275", "H 2.556 -2.468 -2.296", "H -0.272 0.367 -1.825", "H 0.079 -1.211 -1.335", "H -4.806 0.374 1.277", "H -0.306 -0.674 1.367", "H -0.562 1.737 0.253", "H -1.257 -2.666 -1.806", "H -1.240 -2.079 -0.340", "H -2.146 0.659 -1.913", "H -1.460 0.788 -3.344", "H -1.421 1.611 2.400", "H -0.598 2.656 3.216"], "saddle 3": ["N 0.632 -0.221 1.544", "Si 1.465 0.225 -0.057", "N 2.876 1.159 -0.157", "N 0.408 1.893 0.008", "O 2.238 -1.288 -0.046", "Si 3.101 -2.323 -0.964", "O 0.468 -0.247 -1.381", "O -4.216 -0.268 1.300", "P -2.819 -0.032 0.485", "O -1.895 -1.209 0.847", "O -2.228 1.298 0.944", "O -3.251 -0.032 -0.970", "O -0.676 -2.358 -1.082", "O -1.402 1.114 -2.453", "O -0.824 1.704 3.187", "H 1.183 -0.915 2.056", "H 0.411 0.555 2.195", "H 2.914 2.173 -0.192", "H 3.798 0.733 -0.185", "H 0.763 2.539 0.720", "H -0.596 1.731 0.239", "H 2.487 -2.504 -2.305", "H 4.491 -1.828 -1.152", "H 3.152 -3.638 -0.278", "H -0.236 0.359 -1.828", "H -0.018 -1.284 -1.321", "H -4.089 -0.316 2.261", "H -0.305 -0.665 1.341", "H 0.434 2.407 -0.878", "H -1.259 -2.555 -1.833", "H -1.274 -2.007 -0.326", "H -2.171 0.697 -1.950", "H -1.521 0.861 -3.381", "H -1.426 1.589 2.401", "H -0.615 2.650 3.208"], "intermediate 3": ["N -0.039 -1.062 -1.489", "Si 1.152 -0.567 -0.028", "N 2.269 -0.074 1.510", "N 0.902 -2.133 0.678", "O 2.405 -0.283 -1.056", "Si 3.174 0.768 -2.053", "O 0.524 2.813 2.184", "O -1.497 -2.243 2.075", "P -2.604 -1.293 1.407", "O -2.537 -1.462 -0.096", "O -2.132 0.203 1.778", "O -3.902 -1.533 2.101", "O 0.171 0.725 0.359", "O -1.098 1.949 -1.587", "O -3.356 0.488 -1.743", "H 0.286 -1.882 -2.010", "H -0.984 -1.276 -1.113", "H 3.107 -0.658 1.594", "H 2.596 0.893 1.432", "H 0.671 -2.909 0.058", "H 1.562 -2.467 1.380", "H 3.626 1.957 -1.290", "H 4.344 0.075 -2.638", "H 2.259 1.205 -3.137", "H -0.163 2.669 2.852", "H 0.409 2.072 1.550", "H -3.119 -0.239 -1.104", "H -0.612 -2.206 1.599", "H -1.293 0.457 1.320", "H -0.321 1.194 -0.383", "H 1.773 -0.136 2.406", "H -1.289 2.868 -1.347", "H -4.150 0.902 -1.373", "H -0.154 -0.313 -2.178", "H -1.982 1.498 -1.658"], "saddle 4": ["N -1.175 -1.915 1.807", "Si -0.549 -1.544 0.006", "N 0.156 -1.127 -1.726", "N 1.125 -1.896 0.562", "O -1.070 0.001 0.137", "Si -1.954 1.289 0.609", "O 0.125 2.447 -2.345", "O 1.973 0.959 -1.099", "P 2.580 1.321 0.248", "O 2.199 0.236 1.311", "O 4.048 1.635 0.255", "O 1.865 2.689 0.775", "O -1.537 -2.756 -0.530", "O 0.188 0.287 3.188", "O -1.697 0.593 -3.207", "H -0.751 -1.248 2.479", "H -0.967 -2.865 2.134", "H -0.561 -0.697 -2.339", "H 0.572 -1.913 -2.236", "H 1.739 -2.286 -0.157", "H 1.689 -0.809 0.916", "H -2.745 0.966 1.821", "H -2.870 1.689 -0.483", "H -1.037 2.416 0.909", "H -0.175 3.143 -1.741", "H 0.816 1.938 -1.838", "H -1.649 0.584 -4.174", "H 1.202 -2.516 1.373", "H 0.895 2.629 0.812", "H -1.575 -2.943 -1.480", "H 0.892 -0.398 -1.604", "H 0.962 0.385 2.586", "H 0.568 0.192 4.073", "H -2.192 -1.809 1.882", "H -1.090 1.323 -2.926"], "intermediate 4": ["N 0.256 -1.257 -2.713", "Si 0.726 -1.363 -0.829", "N 1.099 0.432 -0.883", "N 1.098 -1.321 1.039", "O -0.800 -1.864 -0.555", "Si -2.163 -2.269 0.260", "O 1.570 2.788 2.809", "O -1.135 1.684 -0.142", "P -1.442 1.568 1.362", "O -1.009 2.796 2.146", "O -3.078 1.601 1.496", "O -0.957 0.252 1.947", "O 1.990 -2.390 -1.068", "O -2.020 0.533 -2.409", "O 2.928 1.065 1.196", "H -0.062 -2.166 -3.067", "H -0.551 -0.608 -2.809", "H 0.219 0.987 -0.598", "H 1.386 0.788 -1.800", "H 0.370 -0.716 1.502", "H 2.018 -0.935 1.278", "H -3.136 -1.156 0.221", "H -1.858 -2.647 1.659", "H -2.753 -3.441 -0.433", "H 1.880 3.701 2.719", "H 0.599 2.813 2.558", "H 3.758 1.494 0.942", "H 1.041 -2.253 1.459", "H 2.193 -2.709 -1.960", "H -3.500 0.857 1.037", "H 1.837 0.718 -0.201", "H -2.169 1.252 -3.040", "H -1.793 0.982 -1.552", "H 0.996 -0.936 -3.347", "H 2.459 1.720 1.778"], "saddle 5": ["N 0.936 -0.082 0.707", "Si 0.663 1.135 -0.725", "N -0.633 -0.067 -1.347", "N -0.013 2.411 -2.006", "O 1.952 0.684 -1.633", "Si 3.585 0.820 -1.774", "O 0.607 -2.395 3.301", "O -2.033 -2.718 0.985", "P -2.389 -1.325 1.487", "O -2.850 -0.377 0.380", "O -1.276 -0.710 2.340", "O -3.718 -1.460 2.433", "O 0.194 -2.685 -0.505", "O -1.820 2.060 0.269", "O 1.037 2.342 0.355", "H 1.140 -1.036 0.379", "H 1.727 0.216 1.285", "H -1.511 -0.111 -0.773", "H -0.262 -1.040 -1.302", "H -0.111 2.034 -2.956", "H 0.603 3.228 -2.094", "H 3.954 2.222 -2.085", "H 4.239 0.410 -0.507", "H 4.019 -0.069 -2.875", "H -0.110 -1.802 2.951", "H 0.846 -2.952 2.546", "H 0.116 -0.187 1.353", "H -3.583 -2.065 3.181", "H -0.926 0.086 -2.317", "H 0.209 -3.440 -1.110", "H -0.640 -2.781 0.040", "H -2.318 1.219 0.455", "H -0.935 2.759 -1.714", "H 0.867 3.269 0.140", "H -1.565 2.406 1.136"], "intermediate 5": ["N 0.547 -2.287 1.665", "Si -0.228 -1.282 0.154", "N -1.409 -2.851 -0.178", "N -1.124 -0.415 -1.337", "O 0.881 -2.061 -0.903", "Si 2.445 -1.886 -1.328", "O 1.251 2.000 -1.555", "O -1.340 2.460 -0.839", "P -1.618 2.845 0.600", "O -2.546 1.744 1.289", "O -2.229 4.190 0.837", "O -0.264 2.655 1.457", "O 1.928 3.755 0.408", "O -1.446 -0.629 1.228", "O 0.827 0.054 0.398", "H 0.882 -3.222 1.413", "H 1.360 -1.774 2.018", "H -2.409 -2.641 -0.098", "H -1.237 -3.643 0.450", "H -2.067 -0.759 -1.538", "H -0.588 -0.514 -2.204", "H 2.685 -0.643 -2.104", "H 3.343 -1.876 -0.141", "H 2.820 -3.043 -2.181", "H 0.308 2.268 -1.423", "H 1.301 1.211 -0.970", "H -0.087 -2.400 2.462", "H 0.529 3.151 1.099", "H -1.254 -3.213 -1.124", "H 1.826 3.192 -0.404", "H 1.828 4.669 0.100", "H -2.019 -1.245 1.704", "H -1.224 0.604 -1.164", "H 0.477 0.769 0.956", "H -2.150 0.816 1.252"], "saddle 6": ["N 0.860 -1.304 1.239", "Si 0.642 0.585 1.462", "N -0.301 0.228 3.094", "N 1.440 0.743 -0.260", "O -1.446 -0.289 0.481", "Si -2.988 0.295 0.579", "O 3.114 -1.447 -1.188", "O -1.204 -1.773 -3.713", "P -0.135 -1.271 -2.583", "O -0.199 0.253 -2.528", "O 1.190 -1.824 -3.066", "O -0.575 -1.884 -1.239", "O -0.831 2.633 -1.364", "O -0.225 1.992 1.278", "O 2.023 0.901 2.344", "H 1.856 -1.543 1.307", "H 0.529 -1.649 0.315", "H -1.208 -0.228 2.955", "H 0.229 -0.355 3.751", "H 2.200 0.062 -0.455", "H 1.848 1.678 -0.370", "H -3.944 -0.770 0.180", "H -3.211 1.477 -0.287", "H -3.228 0.678 1.991", "H 3.935 -1.214 -1.645", "H 2.452 -1.613 -1.913", "H 0.379 -1.883 1.935", "H -1.200 -0.946 -0.279", "H -0.494 1.111 3.579", "H -1.775 2.847 -1.405", "H -0.742 1.776 -1.849", "H -0.451 2.273 0.359", "H 0.778 0.629 -1.060", "H 2.786 1.292 1.894", "H -2.107 -1.461 -3.538"], "the products' complex": ["N 1.211 -0.656 1.092", "Si 0.861 1.153 1.183", "N -0.455 0.751 2.552", "N 2.277 1.481 -0.118", "O -2.557 -0.860 1.344", "Si -3.884 -0.090 0.733", "O 2.777 -1.746 -1.031", "O -1.923 -2.005 -2.632", "P -0.821 -1.203 -1.737", "O -1.229 0.265 -1.708", "O 0.489 -1.467 -2.466", "O -0.839 -1.817 -0.328", "O 1.863 0.807 -2.909", "O -0.285 1.724 0.181", "O 1.631 2.057 2.328", "H 1.989 -0.954 0.466", "H 0.377 -1.161 0.677", "H -1.228 0.155 2.200", "H -0.076 0.305 3.394", "H 3.196 1.100 0.140", "H 2.415 2.492 -0.231", "H -4.970 -0.205 1.737", "H -4.313 -0.720 -0.543", "H -3.617 1.351 0.491", "H 2.957 -2.684 -0.868", "H 1.943 -1.731 -1.570", "H 1.389 -1.077 2.012", "H -1.904 -1.255 0.674", "H -0.891 1.624 2.866", "H 1.316 -0.019 -2.826", "H 1.255 1.473 -3.261", "H -0.654 1.159 -0.587", "H 2.067 1.137 -1.079", "H 2.458 2.514 2.118", "H -2.829 -1.900 -2.297"], "saddle 7": ["N 2.116 -2.105 -2.032", "Si 1.394 -1.258 -0.787", "N -0.217 -1.753 -0.126", "N 1.482 0.552 -0.760", "O 2.311 -1.602 0.516", "Si 2.791 -1.460 2.083", "O -1.019 3.204 -0.940", "O -0.326 1.547 3.565", "P -0.827 1.050 2.090", "O 0.033 1.799 1.058", "O -0.520 -0.442 2.112", "O -2.302 1.385 1.959", "O -0.023 -0.602 -2.624", "O -3.469 -0.099 0.061", "O -2.087 0.938 -2.078", "H 2.933 -2.681 -1.846", "H 1.844 -2.080 -3.008", "H -0.209 -2.749 0.127", "H -1.013 -1.610 -0.755", "H 1.226 0.985 -1.653", "H 2.444 0.850 -0.550", "H 1.937 -2.302 2.951", "H 4.193 -1.934 2.163", "H 2.722 -0.044 2.511", "H -1.699 3.810 -0.610", "H -0.664 2.739 -0.131", "H -0.476 2.495 3.712", "H 0.864 1.019 0.006", "H -0.410 -1.207 0.802", "H -0.353 -1.325 -3.179", "H -0.826 -0.022 -2.432", "H -3.084 0.458 0.797", "H -4.413 0.115 0.045", "H -1.737 1.786 -1.710", "H -2.616 0.546 -1.339"], "intermediate 6": ["N 2.257 0.546 0.776", "Si 1.135 0.311 -0.805", "N 0.800 -1.509 -0.188", "N -0.093 -0.006 -2.278", "O 1.446 1.919 -1.338", "Si 0.751 3.361 -1.016", "O -2.289 -2.848 1.873", "O -1.826 -0.160 1.862", "P -1.709 0.616 0.572", "O -2.446 0.066 -0.625", "O -0.208 0.865 0.216", "O -2.273 2.086 0.931", "O 2.447 -0.350 -1.712", "O 0.622 -0.910 2.755", "O -1.905 -2.631 -0.910", "H 3.190 0.145 0.638", "H 2.394 1.538 0.982", "H 1.551 -2.135 -0.489", "H -0.084 -1.929 -0.526", "H 0.045 0.703 -3.003", "H -1.081 0.039 -1.977", "H 0.896 3.743 0.414", "H -0.696 3.382 -1.361", "H 1.435 4.387 -1.843", "H -1.526 -3.232 2.330", "H -2.131 -1.871 1.895", "H -2.042 -2.902 0.024", "H 0.052 -0.912 -2.731", "H -2.301 2.685 0.165", "H 2.916 0.327 -2.217", "H 0.754 -1.563 0.840", "H 0.557 -1.555 3.474", "H -0.306 -0.635 2.546", "H 1.859 0.121 1.627", "H -2.192 -1.689 -0.901"], "saddle 8": ["N 2.714 0.139 0.517", "Si 1.471 0.258 -0.967", "N 0.773 -1.359 -0.316", "N 0.045 0.325 -2.216", "O 1.328 1.862 -0.663", "Si 0.502 3.109 0.014", "O -2.420 -3.296 1.031", "O -2.774 -0.700 1.527", "P -2.167 0.364 0.631", "O -2.396 0.136 -0.867", "O -0.690 0.641 0.908", "O -3.004 1.713 1.045", "O 2.557 -0.130 -2.144", "O 1.039 0.410 2.867", "O -1.631 -2.415 -1.502", "H 3.258 -0.730 0.563", "H 3.392 0.906 0.472", "H 1.500 -2.078 -0.222", "H -0.003 -1.788 -0.869", "H 0.127 1.154 -2.812", "H -0.897 0.365 -1.748", "H 0.578 3.105 1.489", "H -0.903 3.170 -0.452", "H 1.186 4.334 -0.477", "H -1.692 -3.602 1.592", "H -2.534 -2.328 1.256", "H -1.880 -2.898 -0.681", "H 0.021 -0.483 -2.847", "H -2.724 2.492 0.536", "H 3.490 -0.257 -1.918", "H 0.365 -1.196 0.615", "H 0.899 -0.430 3.329", "H 0.273 0.490 2.228", "H 2.223 0.234 1.433", "H -2.028 -1.520 -1.353"]}, "run_times": ["search by a learned potential (OrbMol-v2) plus a model of solvation (35 atoms): 1,269 s on 32 vCPUs (AMD EPYC).", "convergence of saddles, with the descents to their ends, by B3LYP-D4 in C-PCM water, in PySCF, 13 runs (35 atoms): 468 to 1,583 s each on 16 vCPUs (AMD EPYC, Intel Xeon).", "relaxation of the lowest candidates by B3LYP-D4 in C-PCM water, in PySCF, 8 runs (35 atoms): 488 to 965 s each on 16 vCPUs (AMD EPYC, Intel Xeon).", "vibrations by B3LYP-D4 in C-PCM water, in PySCF, 16 runs (35 atoms): 1,067 to 2,708 s each on 32 vCPUs (AMD EPYC, Intel Xeon).", "def2-TZVPD single points in PySCF, in four functionals in SMD water, and in ωB97M-V also in C-PCM and a vacuum, 17 runs (35 atoms): 973 to 1,983 s each on 8 vCPUs (AMD EPYC, Intel Xeon).", "search by a learned potential (OrbMol-v2) plus a model of solvation, 4 runs (12 to 20 atoms): 99 to 636 s each on 16 vCPUs (AMD EPYC, Intel Xeon).", "relaxation of the lowest candidates by B3LYP-D4 in C-PCM water, in PySCF, 4 runs (3 to 15 atoms): 17 to 290 s each on 4 vCPUs (AMD EPYC, Intel Xeon).", "vibrations by B3LYP-D4 in C-PCM water, in PySCF, 3 runs (15 to 20 atoms): 116 to 352 s each on 16 vCPUs (AMD EPYC, Intel Xeon).", "relaxation of the lowest candidates by B3LYP-D4 in C-PCM water, in PySCF, 2 runs (20 atoms): 146 to 182 s each on 8 vCPUs (AMD EPYC).", "def2-TZVPD single points in PySCF, in four functionals in SMD water, and in ωB97M-V also in C-PCM and a vacuum, 6 runs (3 to 20 atoms): 18 to 464 s each on 4 vCPUs (AMD EPYC, Intel Xeon).", "search by a learned potential (OrbMol-v2) plus a model of solvation, 2 runs (3 to 6 atoms): 10 to 18 s each on 4 vCPUs (AMD EPYC).", "vibrations by B3LYP-D4 in C-PCM water, in PySCF, 3 runs (3 to 12 atoms): 7 to 191 s each on 4 vCPUs (AMD EPYC)."]}